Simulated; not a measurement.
{"formula": "LiHC2O2", "space_group": "P-1", "property": "electric field gradients and quadrupole couplings", "method": {"name": "r²SCAN", "program": "dft", "known_error": "In our tests on 74 crystals, 83 quadrupole couplings of various elements lay typically 10% from the measured ones, and within 25% four times in five, though small ones can be far off."}, "notes": ["The gradients are for atoms at rest. Vzz is the tensor's principal value of largest size. A coupling is the size of eQVzz/h, for the isotope's tabulated quadrupole moment Q (Stone, IAEA, INDC(NDS)-0833, 2021). A site's number counts its element's sites in the structure's order.", "Our tests had no ²H. Where water or a CH₃, NH₃ or NH₄ group turns, a measured coupling is an average, and can be far smaller.", "The remaining notes are on the crystal's structure and ground state.", "The gap in r²SCAN is typically 20 to 30% too narrow, by our tests."], "values": {"sites": {"Li": {"Vzz_1e21_V_per_m2": -0.032, "asymmetry": 0.35, "Vzz_axis": "at 71° to its shortest bond (to O)", "isotope": "7Li", "quadrupole_coupling_size_MHz": 0.031, "highest_NQR_line_MHz": 0.016}, "H": {"Vzz_1e21_V_per_m2": 2.84, "asymmetry": 0.04, "isotope": "2H", "quadrupole_coupling_size_MHz": 0.196, "highest_NQR_line_MHz": 0.149}, "C1": {"Vzz_1e21_V_per_m2": 4.0, "asymmetry": 0.32}, "C2": {"Vzz_1e21_V_per_m2": 3.31, "asymmetry": 0.49}, "O1": {"Vzz_1e21_V_per_m2": -13.3, "asymmetry": 0.51, "isotope": "17O", "quadrupole_coupling_size_MHz": 8.21, "highest_NQR_line_MHz": 2.35}, "O2": {"Vzz_1e21_V_per_m2": -13.3, "asymmetry": 0.6, "isotope": "17O", "quadrupole_coupling_size_MHz": 8.22, "highest_NQR_line_MHz": 2.32}}}, "structure": {"cell": {"a": 3.329, "b": 4.932, "c": 7.445, "alpha": 77.04, "beta": 86.69, "gamma": 78.76}, "sites": [["Li", "2i", 0.0504, 0.3222, 0.3779], ["H", "2i", 0.3568, 0.3225, 0.9499], ["C", "2i", 0.3, 0.0619, 0.7527], ["C", "2i", 0.4175, 0.1058, 0.9323], ["O", "2i", 0.0968, 0.2726, 0.6457], ["O", "2i", 0.3971, 0.8182, 0.7165]], "relaxed_in": "r²SCAN", "starting_structure": "a measured one from the Crystallography Open Database"}, "ground_state": {"method": "r²SCAN", "program": "dft", "energy_above_hull_meV_per_atom": 159, "magnetic_order": "none"}, "run_times": {"this_property": ["r²SCAN single point with electric field gradients (12 atoms, 336 k-points): 5 s on 16 vCPUs (AMD EPYC)."]}}